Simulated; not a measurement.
{"formula": "BaPdSi", "space_group": "P2_1/c", "property": "plasma frequency and Fermi velocity", "method": {"name": "r²SCAN", "program": "The DFT code and BoltzTraP2 26.3.1", "known_error": "In our tests on 28 metals, its plasma frequencies missed the measured ones by 13% in the median and were mostly too high, most of all in the magnets Fe and FeSn, at 1.7 and 2.6 times the measured."}, "notes": ["BoltzTraP2 interpolated the bands from 1434 irreducible k-points. The sums over the Fermi surface are at 300 K, without spin–orbit coupling. The plasma frequency is Drude's, unscreened. All electrons are taken to have one mean free path λ, which isn't calculated. Correlations that make electrons heavier are left out."], "structure": {"cell": {"a": 6.679, "b": 6.698, "c": 7.91, "beta": 118.8}, "sites": [["Ba", "4e", 0.1862, 0.1348, 0.3809], ["Pd", "4e", 0.3995, 0.6076, 0.3235], ["Si", "4e", 0.3094, 0.6464, 0.5827]], "relaxed_in": "r²SCAN", "starting_structure": "a guess, made by putting other elements into a known structure and scaling its cell"}, "values": {"plasma_frequency_eV": 2.19, "rms_fermi_velocity_1e5_m_per_s": 3.53, "resistivity_times_mean_free_path_1e-16_ohm_m2": 38.9, "lowest_plasma_frequency_eV": 1.67, "highest_plasma_frequency_eV": 2.6, "resistivity_times_mean_free_path_along_best_axis_1e-16_ohm_m2": 30.1, "resistivity_times_mean_free_path_along_worst_axis_1e-16_ohm_m2": 60.1}, "ground_state": {"method": "r²SCAN", "program": "dft", "energy_above_hull_meV_per_atom": 43, "magnetic_order": "none"}, "notes_on_the_results": {"notes": ["The plasma frequency is 2.60 eV at 8° from c, 2.20 along b and 1.67 at 8° from the normal to the bc plane, with a root mean square of 2.19. On their own k-mesh, these sums have 0.38 states per eV and atom at the Fermi level.", "The resistivity times λ is 30.1 × 10⁻¹⁶ Ω m² at 12° from c, 36.9 along b and 60.1 at 12° from the normal to the bc plane, with a harmonic mean of 38.9.", "The remaining notes are on the crystal's structure and ground state.", "The crystal lies 43 meV per atom above another structure of this formula, one from the Materials Project in space group P2_13."]}, "run_times": {"this_property": ["r²SCAN single point with band energies, 8 runs (12 atoms, 150 k-points): from 10 s (bands at 77 k-points) to 28 s (bands at 320 k-points) on 16 vCPUs, summing to 2.9 min.", "BoltzTraP2, band interpolation and Boltzmann transport, 4 runs (12 atoms, 4 bands): from 3 s (77 irreducible k-points) to 9 s (1,434 irreducible k-points) on 4 vCPUs (Intel Xeon), summing to 18 s.", "Together these used 48 vCPU-minutes."]}}